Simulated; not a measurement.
{"formula": "Sr3Au2Al3", "space_group": "Cmcm", "property": "relaxed structure and formation energy", "method": {"name": "r²SCAN", "program": "our DFT code", "known_error": "On alloys and other crystals with few anions or none in our tests, it missed measured formation enthalpies by 0.05 eV per atom and volumes by 1.5% on average. Its competing phases and elements may have used any of our builds. Put on one zero, their energies agreed within 0.13 meV per atom in nine of ten, but about one magnetic run in fifty ended in another state."}, "notes": ["A learned potential took the relaxation's first steps, and DFT finished it. No distortion of lower symmetry was looked for, except any that an order of spins or orbitals brings, so the crystal may be unstable against one.", "The values with spin–orbit coupling rest on a further run, with no atom moved. All the others leave it out. In our tests on six compounds, our DFT code and VASP differed by 0.01 eV per atom on average in the coupling's effect on the formation energy.", "The hull is built from a list of measured and predicted phases of these elements, in the same method. Most of those were relaxed by a learned potential and then loosely by DFT, which in a few left the potential's cell as it was.", "In our tests the cohesive energies of 22 transition metals missed by 0.4 eV per atom on average, and a compound carries its elements' errors in proportion.", "The states at the Fermi level are averaged over about 0.1 eV.", "A label such as Sr1 counts that element's sites, in the structure's order.", "The formation energy is relative to fcc Sr (ferromagnetic in r²SCAN, unlike the real metal; the moments lower that metal by about 8 meV per Sr atom), fcc Au and fcc Al.", "Our list of phases has no other structure of this formula, so none was compared."], "values": {"formation_energy_eV_per_atom": -0.539, "energy_above_hull_meV_per_atom": 39, "cohesive_energy_eV_per_atom": 3.42, "band_gap_eV": 0.0, "states_at_fermi_level_per_eV_per_atom": 0.61, "unenhanced_sommerfeld_coefficient_mJ_per_K2_per_mol_of_atoms": 1.43, "density_g_per_cm3": 5.72, "volume_Å3_per_atom": 26.78, "magnetic_order": "none", "formation_energy_with_spin_orbit_eV_per_atom": -0.561, "band_gap_with_spin_orbit_eV": 0.0, "states_at_fermi_level_with_spin_orbit_per_eV_per_atom": 0.6, "dimensions_of_bonding": 3, "is_polar": false, "nearest_neighbours_Å": {"Au–Al": 2.61, "Sr–Al": 3.23, "Sr–Au": 3.33}, "neighbours": {"Sr1": "5 Al (2 at 3.23, 1 at 3.49 and 2 at 3.56 Å), 4 Au at 3.34 Å and 4 Sr at 3.98 Å", "Sr2": "3 Au (1 at 3.33 and 2 at 3.35 Å), 7 Al at 3.38 to 3.68 Å and 3 Sr (1 at 3.72 and 2 at 3.98 Å)", "Au": "4 Al (1 at 2.61, 1 at 2.63 and 2 at 2.65 Å) and 5 Sr (1 at 3.33, 2 at 3.34 and 2 at 3.35 Å)", "Al1": "2 Au at 2.63 Å (120° apart) and 7 Sr (2 at 3.23, 4 at 3.44 and 1 at 3.49 Å)", "Al2": "3 Au (1 at 2.61 and 2 at 2.65 Å), 2 Al at 2.99 Å and 6 Sr at 3.38 to 3.68 Å"}, "lowest_mixture_of_other_formulas": [{"formula": "SrAuAl", "space_group": "P2_13", "share_of_atoms": 0.656, "formation_energy_eV_per_atom": -0.682, "structure_is_from": "Alexandria"}, {"formula": "Sr7Al10", "space_group": "R-3m", "share_of_atoms": 0.266, "formation_energy_eV_per_atom": -0.29, "structure_is_by_analogy": true}, {"formula": "Sr3Au2", "space_group": "R-3", "share_of_atoms": 0.078, "formation_energy_eV_per_atom": -0.693, "structure_is_from": "the Materials Project"}], "energy_above_that_mixture_meV_per_atom": 39}, "structure": {"cell": {"a": 4.463, "b": 11.648, "c": 16.485}, "sites": [["Sr", "4c", 0, 0.151, 0.25], ["Sr", "8f", 0, 0.452, 0.1076], ["Au", "8f", 0, 0.2622, 0.612], ["Al", "4c", 0, 0.8512, 0.25], ["Al", "8f", 0, 0.1807, 0.0352]], "relaxed_in": "r²SCAN", "before_relaxation": {"source": "a calculated one from the Alexandria database", "space_group": "Cmcm", "cell": {"a": 4.535, "b": 11.613, "c": 16.416}, "sites": [["Sr", "4c", 0, 0.1493, 0.25], ["Sr", "8f", 0, 0.4477, 0.1084], ["Au", "8f", 0, 0.2668, 0.6107], ["Al", "4c", 0, 0.8507, 0.25], ["Al", "8f", 0, 0.1739, 0.0358]]}}, "notes_on_the_results": {"notes": ["No moments survive from a start with parallel spins."]}, "run_times": {"relaxation_and_ground_state": ["The learned potential PET-MAD, first guess at the structure, which DFT may not use (16 atoms): 12 s on 4 vCPUs (AMD EPYC).", "Our DFT code, r²SCAN single point, 2 runs (16 atoms): 12 s (96 k-points, light settings) and 16 s (24 k-points, spin-polarised) on 4 vCPUs (AMD EPYC).", "Our DFT code, r²SCAN single point, 2 runs (16 atoms): 12 s (216 k-points) and 19 s (96 k-points, spin-polarised, light settings) on 16 vCPUs.", "Our DFT code, r²SCAN relaxation (16 atoms, 120 k-points, 6 steps): 20 s on 16 vCPUs (AMD EPYC).", "Our DFT code, r²SCAN single point with band energies (16 atoms, 120 k-points, bands at 112 k-points): 18 s on 16 vCPUs (AMD EPYC).", "Our DFT code, r²SCAN single point with density of states (16 atoms, 54 k-points, 432-point k-mesh for the density of states): 17 s on 16 vCPUs (AMD EPYC).", "Our DFT code, r²SCAN+SOC single point with density of states (16 atoms, 54 k-points, 432-point k-mesh for the density of states): 41 s on 16 vCPUs (AMD EPYC).", "Together these used 37 vCPU-minutes."]}}